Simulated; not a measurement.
{"formula": "Pt2Ag4Au5", "space_group": "C2/m", "property": "Mössbauer parameters", "of": {"nucleus": "197Au"}, "method": {"name": "r²SCAN", "program": "dft", "known_error": "Those of linear gold(I) were 11 to 38% too small, and those of square-planar gold(III) up to 1.9 mm/s off, most of all where the measured one is near zero."}, "notes": ["Spin–orbit coupling is left out, which can move the gradients at and beside Pt and Au. In our tests it moved some heavy elements' by next to nothing, and Bi's in Bi₂Se₃ by over half.", "Where the asymmetry is near 1, the signs and Vzz's axis say little."], "caution": "Some of these results are doubtful; see the notes after them.", "values": {"sites": {"Au1": {"isomer_shift_mm_per_s": null, "quadrupole_splitting_mm_per_s": 1.26, "Vzz_1e21_V_per_m2": 10.4, "asymmetry": 0.94, "Vzz_axis": "along c"}, "Au2": {"isomer_shift_mm_per_s": null, "quadrupole_splitting_mm_per_s": 0.65, "Vzz_1e21_V_per_m2": 5.81, "asymmetry": 0.56, "Vzz_axis": "at 39° to its shortest bond (to Ag)"}, "Au3": {"isomer_shift_mm_per_s": null, "quadrupole_splitting_mm_per_s": 0.66, "Vzz_1e21_V_per_m2": 6.19, "asymmetry": 0.18, "Vzz_axis": "at 36° to its shortest bond (to Au)"}}}, "structure": {"cell": {"a": 12.598, "b": 2.865, "c": 11.843, "beta": 119.52}, "sites": [["Pt", "4i", 0.2738, 0, 0.9146], ["Ag", "4i", 0.3633, 0, 0.5495], ["Ag", "4i", 0.4517, 0, 0.1819], ["Au", "2a", 0, 0, 0], ["Au", "4i", 0.0907, 0, 0.6346], ["Au", "4i", 0.1819, 0, 0.2669]], "relaxed_in": "r²SCAN", "starting_structure": "a calculated one from the Alexandria database"}, "ground_state": {"method": "r²SCAN", "program": "dft", "energy_above_hull_meV_per_atom": 19, "magnetic_order": "none"}, "notes_on_the_results": {"notes": ["The parameters are for atoms at rest. Velocities are for the γ ray of 77.3 keV. The splitting has the sign of eQVzz, for the ground level's tabulated quadrupole moment Q of +547 mb (Stone, IAEA, INDC(NDS)-0833, 2021). A site's number counts its element's sites in the structure's order.", "At Au1 the isomer shift comes out as −0.31 mm/s.", "At Au2 the isomer shift comes out as +0.19 mm/s.", "At Au2, a coarser mesh of k-points changes the quadrupole splitting by 0.05 mm/s.", "At Au3 the isomer shift comes out as +0.17 mm/s.", "At Au3, a coarser mesh of k-points changes the quadrupole splitting by 0.05 mm/s.", "By Löwdin's projections in the DFT code, Au1's d orbitals hold 9.76 electrons, and dxy + dx²−y² − (dxz + dyz)/2 − dz² is −0.02, with z along the axis of Vzz; Au2's d orbitals hold 9.79 electrons, and dxy + dx²−y² − (dxz + dyz)/2 − dz² is −0.01, with z along the axis of Vzz; Au3's d orbitals hold 9.76 electrons, and dxy + dx²−y² − (dxz + dyz)/2 − dz² is −0.02, with z along the axis of Vzz. These counts move charge from anions to cations, so they compare only between sites with like neighbours, and to about 0.03 electron. A positive imbalance makes Vzz more positive, but uneven p orbitals, which aren't counted, often outweigh it.", "The isomer shift is against a source in Pt, from the density at the nucleus by a straight line that is fitted to the measured shifts of 12 sites. It misses those by nearly a fifth of their range, so the shift isn't given as a value."]}, "run_times": {"this_property": ["r²SCAN single point with electric field gradients (11 atoms, 1,200 k-points): 46 s on 16 vCPUs (Intel Xeon).", "r²SCAN single point with electric field gradients on a coarser k-mesh as a check (11 atoms, 500 k-points): 1.8 min on 4 vCPUs (Intel Xeon).", "r²SCAN single point (11 atoms, 500 k-points): 24 s on 16 vCPUs (AMD EPYC).", "Together these used 26 vCPU-minutes."]}}